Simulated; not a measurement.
{"material": "RhTe on ZnO(0001)", "family": "contacts to zinc oxide and gallium oxide", "design": {"semiconductor": "ZnO", "face": "(0001)", "contact": "RhTe"}, "name": "RhTe on ZnO(0001)", "semiconductor": "ZnO", "semiconductor_face": "(0001)", "contact": "RhTe", "contact_structure": "relaxed from COD 4124647", "contact_space_group": "P6_3/mmc", "spin": "none, so any magnetic order is left out", "terminating_element": null, "segregated_element": null, "method": "Periodic cells of alternating semiconductor and contact, each with two interfaces and its own orientation of the contact, which takes the strain. The learned potential PET-MAD chose each cell's endings and arrangement. Our DFT code then relaxed all but the semiconductor's middle in r²SCAN (PAW, 480 eV). A barrier joins r²SCAN's Fermi level to the bulk's HSE06 band edges through the electrostatic potential in that middle, with spin–orbit coupling in the valence edge. It is the named face's, and the interface energy is the mean of that face's and the opposite one's. The interface energy is against the bulk semiconductor and the strained contact, whose strain energy is the learned potential's, at the chemical potentials given, which are in the middle of any range that is left free, and against the pure element for any added atoms. That with no reservoir has each cell at the potentials that favour it least, of those that the two crystals allow. A relaxation has settled once its forces are under 0.12 eV/Å and the next step promises under 0.03 eV, or once they are under 0.35 eV/Å and two steps have gained under 0.03 eV.", "check_against_measurements": {"summary": "This method failed its comparison with measurements on such contacts. Against published electron barriers of 28 contacts on ZnO and β-Ga₂O₃, it was 0.57 eV off (root mean square), and 0.28 eV too low on average. The difference between two contacts was 0.75 eV off, which is worse than the 0.25 eV of predicting none, as it makes barriers vary with the metal far more than measured ones do. Compounds and interface energies are unchecked. That comparison came before the search was made to favour stoichiometric faces, and a rerun of most of its cases was still worse than predicting none. The calculated gaps of ZnO and β-Ga₂O₃ are only 2.50 and 4.19 eV, against a measured 3.35 (as quoted in Allen's thesis, University of Canterbury, 2008) and 4.88 (as quoted by Mock et al., Physical Review B 96, 245205, 2017), so hole barriers are probably too low. So these values are this method's, and aren't known to be a real contact's.", "properties": {}}, "notes": ["with one cell, the barrier is that of the arrangement found, and another search could give a different one", "on this polar face the barrier is rough, as the potential's slope in the semiconductor's middle is followed in a straight line to the face", "every interface is clean and at 0 K; the search lets the outer 3 to 4 Å of each crystal mix, which for a reactive metal can take up most or all of the contact, as that may be only 11 Å thick", "the search is short and can miss the lowest arrangement, and the barriers have no image lowering or band bending", "the k-mesh is shifted to leave out the zone's centre, so states at a band's very edge aren't sampled; a negative barrier means that the Fermi level lies in the band, and its size is rough", "VASP supplied the band edges' small steps from the k-mesh to the true extrema, and the spin–orbit shift", "in choosing the cells, any more or less O than a stoichiometric face has was priced at whichever end of the semiconductor's range of chemical potentials favours it least", "the search could add or remove outer atoms, so the element that meets the contact needn't be the one that usually ends this face"], "caution": "Some of these results are doubtful; see the notes after them.", "electron_barrier_eV": -0.51, "hole_barrier_eV": 3.01, "hse06_band_gap_eV": 2.5, "interface_energy_J_per_m2": 0.96, "interface_energy_with_no_reservoir_J_per_m2": 1.13, "values_are": "means over the cells", "cells_without_a_result": 0, "barrier_standard_error_eV": 0.27, "barrier_standard_error_is": "from the 0.27 eV by which such a contact's cells usually scatter", "chemical_potentials_against_the_elements_eV": {"Zn": -1.64, "O": -1.64, "Rh": -0.34, "Te": -0.34}, "cells": [{"contact_face": "(0001)", "contact_strains_percent": [6.5, 6.5], "area_angstrom2": 63.6, "formula": "O63Rh20Te24Zn63", "electron_barrier_eV": -0.51, "hole_barrier_eV": 3.01, "interface_energy_J_per_m2": 0.96, "rough_electron_barrier_at_the_opposite_face_eV": 1.32, "k_mesh": [4, 4, 1], "largest_force_eV_per_angstrom": 0.094, "relaxation_settled": true, "thickest_mixed_layer_angstrom": 0.0, "contact_atoms": 44, "contact_atoms_over_3.6_angstrom_from_the_semiconductors": 34, "structure_from_the_learned_potential": {"lattice_angstrom": [[-1.619, 8.415, 0.0], [-6.478, -5.61, 0.0], [2.544, -2.551, 39.256]], "species": ["Te", "Te", "Te", "Te", "Rh", "Rh", "Rh", "Rh", "Te", "Te", "Te", "Te", "O", "O", "O", "O", "O", "O", "O", "Zn", "Zn", "Zn", "Zn", "Zn", "Zn", "Zn", "O", "O", "O", "O", "O", "O", "O", "Zn", "Zn", "Zn", "Zn", "Zn", "Zn", "Zn", "O", "O", "O", "O", "O", "O", "O", "Zn", "Zn", "Zn", "Zn", "Zn", "Zn", "Zn", "O", "O", "O", "O", "O", "O", "O", "Zn", "Zn", "Zn", "Zn", "Zn", "Zn", "Zn", "O", "O", "O", "O", "O", "O", "O", "Zn", "Zn", "Zn", "Zn", "Zn", "Zn", "Zn", "O", "O", "O", "O", "O", "O", "O", "Zn", "Zn", "Zn", "Zn", "Zn", "Zn", "Zn", "O", "O", "O", "O", "O", "O", "O", "Zn", "Zn", "Zn", "Zn", "Zn", "Zn", "Zn", "O", "O", "O", "O", "O", "O", "O", "Zn", "Zn", "Zn", "Zn", "Zn", "Zn", "Zn", "O", "O", "O", "Zn", "O", "O", "O", "O", "Zn", "Zn", "Zn", "Zn", "Zn", "Zn", "Te", "Te", "Te", "Te", "Rh", "Rh", "Rh", "Rh", "Te", "Te", "Te", "Te", "Rh", "Rh", "Rh", "Rh", "Te", "Te", "Te", "Te", "Rh", "Rh", "Rh", "Rh", "Te", "Te", "Te", "Te", "Rh", "Rh", "Rh", "Rh"], "cartesian_positions_angstrom": [[-6.342, -2.379, -15.546], [-7.197, 1.824, -15.52], [-4.028, 4.287, -15.373], [-3.202, 0.13, -15.316], [-1.65, 4.612, -14.06], [-0.801, 0.412, -13.97], [-4.004, -2.343, -14.102], [-4.926, 1.948, -14.087], [-6.489, 3.817, -12.98], [-3.252, 6.402, -12.9], [-5.827, -0.292, -12.912], [-2.218, 2.362, -12.873], [-1.681, 2.757, -10.868], [-6.411, -0.027, -10.897], [-3.24, 5.689, -10.876], [-3.237, -0.001, -10.64], [-4.897, -2.803, -10.607], [-1.613, 8.377, -10.59], [-4.832, 2.834, -10.572], [-1.623, 4.678, -10.255], [-6.45, -3.794, -10.121], [-6.45, 1.923, -10.131], [-4.907, 4.684, -10.135], [-4.75, -0.993, -10.064], [-1.63, -0.819, -10.036], [-3.345, 1.795, -10.04], [-1.617, 4.675, -8.288], [-6.498, -3.726, -8.119], [-6.478, 1.844, -8.122], [-4.871, -0.922, -8.086], [-3.221, 1.875, -8.066], [-4.836, 4.694, -8.125], [-1.624, -0.951, -8.064], [-4.868, 2.814, -7.534], [0.01, 0.004, -7.526], [-4.858, -2.812, -7.528], [-3.244, -0.002, -7.474], [-3.217, 5.591, -7.514], [-6.5, -0.009, -7.517], [-1.614, 2.831, -7.514], [-4.858, -2.806, -5.533], [-6.489, -0.004, -5.537], [-3.24, 0.001, -5.496], [-4.861, 2.809, -5.535], [0.003, 0.002, -5.53], [-1.616, 2.819, -5.534], [-3.228, 5.602, -5.534], [-6.477, -3.741, -4.916], [-1.619, 4.675, -4.896], [-4.866, -0.94, -4.913], [-6.476, 1.871, -4.917], [-1.612, -0.938, -4.915], [-3.241, 1.88, -4.916], [-4.86, 4.675, -4.916], [-6.478, -3.74, -2.929], [-1.619, 4.675, -2.929], [-4.858, -0.935, -2.929], [-6.478, 1.87, -2.929], [-1.619, -0.935, -2.929], [-3.239, 1.87, -2.929], [-4.858, 4.675, -2.929], [-4.858, -2.805, -2.296], [-6.478, 0.0, -2.296], [-3.239, 0.0, -2.296], [-4.858, 2.805, -2.296], [0.0, 0.0, -2.296], [-1.619, 2.805, -2.296], [-3.239, 5.61, -2.296], [-4.858, -2.805, -0.316], [-6.478, 0.0, -0.316], [-3.239, 0.0, -0.316], [-4.858, 2.805, -0.316], [0.0, 0.0, -0.316], [-1.619, 2.805, -0.316], [-3.239, 5.61, -0.316], [-6.478, -3.74, 0.316], [-1.619, 4.675, 0.316], [-4.858, -0.935, 0.316], [-6.478, 1.87, 0.316], [-1.619, -0.935, 0.316], [-3.239, 1.87, 0.316], [-4.858, 4.675, 0.316], [-6.478, -3.74, 2.296], [-1.619, 4.675, 2.296], [-4.858, -0.935, 2.296], [-6.478, 1.87, 2.296], [-1.619, -0.935, 2.296], [-3.239, 1.87, 2.296], [-4.858, 4.675, 2.296], [-4.858, -2.805, 2.929], [-6.478, 0.0, 2.929], [-3.239, 0.0, 2.929], [-4.858, 2.805, 2.929], [0.0, 0.0, 2.929], [-1.619, 2.805, 2.929], [-3.239, 5.61, 2.929], [-4.868, -2.805, 4.924], [-6.474, -0.002, 4.926], [-3.242, -0.012, 4.922], [-4.859, 2.802, 4.928], [-0.008, -0.0, 4.913], [-1.617, 2.809, 4.934], [-3.24, 5.615, 4.916], [-6.477, -3.754, 5.528], [-1.625, 4.686, 5.515], [-4.859, -0.941, 5.53], [-6.494, 1.871, 5.508], [-1.617, -0.936, 5.527], [-3.236, 1.855, 5.505], [-4.86, 4.682, 5.5], [-4.861, 4.687, 7.497], [-4.856, -0.948, 7.543], [-6.479, -3.779, 7.534], [-1.634, 4.715, 7.523], [-1.608, -0.936, 7.52], [-6.51, 1.881, 7.507], [-3.223, 1.837, 7.517], [-4.866, 2.802, 7.998], [-1.604, 2.829, 8.02], [-3.22, -0.039, 8.13], [-6.497, -5.636, 8.206], [-6.469, 0.02, 8.092], [-3.27, 5.629, 8.143], [-4.869, -2.831, 8.112], [-4.818, 2.762, 9.983], [-1.603, 2.904, 10.031], [-3.186, -0.027, 10.163], [-3.18, 1.87, 10.429], [-6.442, 0.048, 10.103], [-3.352, 5.648, 10.146], [-6.503, -5.671, 10.232], [-4.903, -2.865, 10.123], [-6.425, 1.902, 10.752], [-1.651, -0.957, 11.078], [-1.644, 4.768, 10.606], [-6.533, -3.755, 10.726], [-4.864, -0.966, 10.678], [-4.901, 4.603, 10.723], [-1.938, 5.649, 13.124], [-1.299, 1.586, 13.12], [-5.409, 3.276, 13.109], [-4.601, -1.101, 13.262], [-2.827, 3.413, 14.255], [-1.958, -0.884, 13.977], [-6.202, 0.701, 14.424], [-5.448, -3.449, 14.421], [-6.271, -5.781, 15.574], [-7.047, -1.567, 15.66], [-3.913, 1.535, 15.762], [-3.032, -2.689, 15.709], [-3.163, 4.003, 16.967], [-6.155, 1.305, 17.225], [-2.328, -0.234, 16.828], [-5.307, -2.928, 17.228], [-2.039, 5.985, 18.377], [-5.383, 3.492, 18.377], [-1.253, 1.741, 18.364], [-4.535, -0.717, 18.355], [-2.776, 3.469, 19.612], [-6.3, 0.642, 19.903], [-1.971, -0.705, 19.566], [-5.516, -3.57, 19.888], [-7.107, -1.526, 21.115], [-3.923, 1.566, 21.112], [-6.315, -5.74, 21.105], [-3.073, -2.638, 21.073], [-3.166, 4.028, 22.295], [-6.183, 1.283, 22.578], [-2.392, -0.221, 22.284], [-5.303, -2.91, 22.512]]}, "structure_relaxed_in_r2scan": {"lattice_angstrom": [[-1.619, 8.415, 0.0], [-6.478, -5.61, 0.0], [2.519, -2.498, 39.23]], "species": ["Te", "Te", "Te", "Te", "Rh", "Rh", "Rh", "Rh", "Te", "Te", "Te", "Te", "O", "O", "O", "O", "O", "O", "O", "Zn", "Zn", "Zn", "Zn", "Zn", "Zn", "Zn", "O", "O", "O", "O", "O", "O", "O", "Zn", "Zn", "Zn", "Zn", "Zn", "Zn", "Zn", "O", "O", "O", "O", "O", "O", "O", "Zn", "Zn", "Zn", "Zn", "Zn", "Zn", "Zn", "O", "O", "O", "O", "O", "O", "O", "Zn", "Zn", "Zn", "Zn", "Zn", "Zn", "Zn", "O", "O", "O", "O", "O", "O", "O", "Zn", "Zn", "Zn", "Zn", "Zn", "Zn", "Zn", "O", "O", "O", "O", "O", "O", "O", "Zn", "Zn", "Zn", "Zn", "Zn", "Zn", "Zn", "O", "O", "O", "O", "O", "O", "O", "Zn", "Zn", "Zn", "Zn", "Zn", "Zn", "Zn", "O", "O", "O", "O", "O", "O", "O", "Zn", "Zn", "Zn", "Zn", "Zn", "Zn", "Zn", "O", "O", "O", "Zn", "O", "O", "O", "O", "Zn", "Zn", "Zn", "Zn", "Zn", "Zn", "Te", "Te", "Te", "Te", "Rh", "Rh", "Rh", "Rh", "Te", "Te", "Te", "Te", "Rh", "Rh", "Rh", "Rh", "Te", "Te", "Te", "Te", "Rh", "Rh", "Rh", "Rh", "Te", "Te", "Te", "Te", "Rh", "Rh", "Rh", "Rh"], "cartesian_positions_angstrom": [[-6.313, -2.408, -15.539], [-7.165, 1.814, -15.507], [-4.04, 4.272, -15.355], [-3.202, 0.097, -15.268], [-1.643, 4.651, -14.058], [-0.769, 0.477, -14.018], [-3.982, -2.332, -14.081], [-4.907, 1.982, -14.051], [-6.468, 3.844, -12.965], [-3.23, 6.405, -12.891], [-5.829, -0.273, -12.913], [-2.238, 2.393, -12.885], [-1.688, 2.752, -10.887], [-6.408, -0.035, -10.915], [-3.24, 5.676, -10.877], [-3.24, -0.002, -10.634], [-4.902, -2.796, -10.56], [-1.618, 8.367, -10.564], [-4.826, 2.828, -10.549], [-1.623, 4.669, -10.27], [-6.46, -3.798, -10.127], [-6.448, 1.92, -10.134], [-4.903, 4.682, -10.136], [-4.75, -0.986, -10.042], [-1.638, -0.83, -10.03], [-3.337, 1.794, -10.023], [-1.615, 4.672, -8.297], [-6.502, -3.729, -8.116], [-6.478, 1.84, -8.12], [-4.872, -0.92, -8.067], [-3.217, 1.872, -8.051], [-4.834, 4.691, -8.118], [-1.627, -0.956, -8.055], [-4.869, 2.812, -7.538], [0.01, 0.002, -7.533], [-4.858, -2.816, -7.537], [-3.24, -0.004, -7.466], [-3.213, 5.585, -7.517], [-6.506, -0.01, -7.515], [-1.611, 2.835, -7.513], [-4.858, -2.808, -5.533], [-6.49, -0.005, -5.532], [-3.239, -0.001, -5.485], [-4.861, 2.807, -5.533], [0.004, 0.0, -5.53], [-1.615, 2.819, -5.53], [-3.226, 5.599, -5.532], [-6.476, -3.742, -4.923], [-1.618, 4.674, -4.899], [-4.866, -0.942, -4.92], [-6.475, 1.87, -4.923], [-1.609, -0.94, -4.922], [-3.24, 1.88, -4.922], [-4.859, 4.675, -4.924], [-6.478, -3.74, -2.929], [-1.619, 4.675, -2.929], [-4.858, -0.935, -2.929], [-6.478, 1.87, -2.929], [-1.619, -0.935, -2.929], [-3.239, 1.87, -2.929], [-4.858, 4.675, -2.929], [-4.858, -2.805, -2.296], [-6.478, 0.0, -2.296], [-3.239, 0.0, -2.296], [-4.858, 2.805, -2.296], [0.0, 0.0, -2.296], [-1.619, 2.805, -2.296], [-3.239, 5.61, -2.296], [-4.858, -2.805, -0.316], [-6.478, 0.0, -0.316], [-3.239, 0.0, -0.316], [-4.858, 2.805, -0.316], [0.0, 0.0, -0.316], [-1.619, 2.805, -0.316], [-3.239, 5.61, -0.316], [-6.478, -3.74, 0.316], [-1.619, 4.675, 0.316], [-4.858, -0.935, 0.316], [-6.478, 1.87, 0.316], [-1.619, -0.935, 0.316], [-3.239, 1.87, 0.316], [-4.858, 4.675, 0.316], [-6.478, -3.74, 2.296], [-1.619, 4.675, 2.296], [-4.858, -0.935, 2.296], [-6.478, 1.87, 2.296], [-1.619, -0.935, 2.296], [-3.239, 1.87, 2.296], [-4.858, 4.675, 2.296], [-4.858, -2.805, 2.929], [-6.478, 0.0, 2.929], [-3.239, 0.0, 2.929], [-4.858, 2.805, 2.929], [0.0, 0.0, 2.929], [-1.619, 2.805, 2.929], [-3.239, 5.61, 2.929], [-4.866, -2.807, 4.915], [-6.472, -0.002, 4.916], [-3.241, -0.013, 4.911], [-4.857, 2.801, 4.917], [-0.007, -0.002, 4.902], [-1.616, 2.808, 4.922], [-3.24, 5.613, 4.906], [-6.476, -3.755, 5.534], [-1.624, 4.687, 5.522], [-4.857, -0.94, 5.54], [-6.491, 1.872, 5.517], [-1.616, -0.936, 5.535], [-3.234, 1.854, 5.513], [-4.858, 4.681, 5.512], [-4.86, 4.682, 7.494], [-4.853, -0.949, 7.536], [-6.481, -3.78, 7.522], [-1.633, 4.716, 7.51], [-1.611, -0.939, 7.512], [-6.506, 1.885, 7.497], [-3.22, 1.835, 7.503], [-4.857, 2.795, 8.031], [-1.606, 2.831, 8.044], [-3.216, -0.035, 8.157], [-6.497, -5.638, 8.22], [-6.469, 0.023, 8.111], [-3.267, 5.628, 8.165], [-4.87, -2.833, 8.127], [-4.798, 2.751, 10.002], [-1.602, 2.918, 10.028], [-3.189, -0.028, 10.165], [-3.157, 1.87, 10.515], [-6.438, 0.056, 10.099], [-3.355, 5.64, 10.149], [-6.503, -5.676, 10.22], [-4.906, -2.871, 10.122], [-6.424, 1.909, 10.781], [-1.652, -0.962, 11.091], [-1.634, 4.769, 10.659], [-6.536, -3.755, 10.757], [-4.868, -0.964, 10.701], [-4.904, 4.595, 10.722], [-1.956, 5.622, 13.139], [-1.32, 1.548, 13.103], [-5.428, 3.233, 13.144], [-4.612, -1.114, 13.281], [-2.834, 3.368, 14.265], [-1.972, -0.914, 13.982], [-6.211, 0.691, 14.44], [-5.467, -3.466, 14.432], [-6.303, -5.79, 15.585], [-7.089, -1.578, 15.676], [-3.933, 1.529, 15.782], [-3.067, -2.66, 15.726], [-3.189, 4.045, 16.935], [-6.197, 1.338, 17.185], [-2.357, -0.247, 16.82], [-5.314, -2.917, 17.184], [-2.044, 5.971, 18.411], [-5.407, 3.501, 18.372], [-1.27, 1.716, 18.434], [-4.557, -0.736, 18.378], [-2.791, 3.516, 19.614], [-6.29, 0.683, 19.878], [-1.971, -0.679, 19.584], [-5.512, -3.533, 19.871], [-7.065, -1.529, 21.098], [-3.885, 1.569, 21.07], [-6.286, -5.741, 21.087], [-3.017, -2.651, 21.046], [-3.138, 4.05, 22.318], [-6.073, 1.289, 22.542], [-2.415, -0.207, 22.301], [-5.182, -2.889, 22.506]]}}], "notes_on_the_results": {"notes": ["at electron barriers under 0.37 eV the Fermi level is inside r²SCAN's own conduction band, whose electrons may hold the barrier up", "the search could add or remove atoms at the chemical potentials given, as if from a reservoir, and the interface energy includes what that gained; had the two crystals been their only source, with pure elements left over, the same cells would give 1.13 J/m², or less if those elements reacted in turn"]}, "run_times": ["structure search with the learned potential PET-MAD (170 atoms): 588 s on 16 vCPUs (Intel Xeon).", "r²SCAN relaxation in our DFT code (170 atoms): 300 s on 16 vCPUs (AMD EPYC).", "r²SCAN single point in our DFT code (170 atoms): 2,181 s on 16 vCPUs (AMD EPYC)."]}